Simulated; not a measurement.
{"formula": "C14H14N2Na2O5", "space_group": "Pc", "property": "electric field gradients and quadrupole couplings", "method": {"name": "r²SCAN+rVV10", "program": "dft", "known_error": "In our tests on 74 crystals, 83 quadrupole couplings of various elements lay typically 10% from the measured ones, and within 25% four times in five, though small ones can be far off."}, "notes": ["The gradients are for atoms at rest. Vzz is the tensor's principal value of largest size. A coupling is the size of eQVzz/h, for the isotope's tabulated quadrupole moment Q (Stone, IAEA, INDC(NDS)-0833, 2021). A site's number counts its element's sites in the structure's order.", "Our tests had no ²H, and no ¹⁴N in a molecule. Where water or a CH₃, NH₃ or NH₄ group turns, a measured coupling is an average, and can be far smaller.", "The remaining notes are on the crystal's structure and ground state.", "The gap in r²SCAN+rVV10 is typically 20 to 30% too narrow, by our tests."], "caution": "Some of these results are doubtful; see the notes after them.", "structure": {"cell": {"a": 15.301, "b": 5.631, "c": 7.904, "beta": 103.16}, "sites": [["Na", "2a", 0.0008, 0.0977, 0.0073], ["Na", "2a", 0.1184, 0.3603, 0.4078], ["C", "2a", 0.2016, 0.159, 0.07], ["C", "2a", 0.2957, 0.1897, 0.1714], ["C", "2a", 0.3231, 0.3896, 0.279], ["C", "2a", 0.3605, 0.0234, 0.1507], ["C", "2a", 0.4143, 0.4134, 0.3618], ["C", "2a", 0.45, 0.048, 0.2334], ["C", "2a", 0.4766, 0.2458, 0.3392], ["C", "2a", 0.638, 0.2739, 0.0721], ["C", "2a", 0.6693, 0.4727, 0.1733], ["C", "2a", 0.6976, 0.1054, 0.0389], ["C", "2a", 0.7608, 0.5007, 0.2361], ["C", "2a", 0.7903, 0.1272, 0.107], ["C", "2a", 0.8228, 0.3321, 0.2055], ["C", "2a", 0.9204, 0.375, 0.2774], ["O", "2a", 0.0751, 0.2246, 0.6785], ["O", "2a", 0.1405, 0.2968, 0.0983], ["O", "2a", 0.1855, 0.0008, 0.9532], ["O", "2a", 0.9462, 0.4172, 0.8279], ["O", "2a", 0.9747, 0.2033, 0.2838], ["N", "2a", 0.264, 0.4405, 0.8089], ["N", "2a", 0.8464, 0.0467, 0.5665], ["H", "2a", 0.0296, 0.3059, 0.7267], ["H", "2a", 0.1121, 0.134, 0.7762], ["H", "2a", 0.2049, 0.4329, 0.7203], ["H", "2a", 0.2914, 0.281, 0.8487], ["H", "2a", 0.3386, 0.126, 0.5652], ["H", "2a", 0.4343, 0.433, 0.9447], ["H", "2a", 0.4986, 0.0832, 0.7136], ["H", "2a", 0.5466, 0.271, 0.4033], ["H", "2a", 0.5666, 0.2481, 0.0208], ["H", "2a", 0.623, 0.3968, 0.703], ["H", "2a", 0.6735, 0.0495, 0.4601], ["H", "2a", 0.7868, 0.3449, 0.8128], ["H", "2a", 0.8118, 0.1904, 0.5102], ["H", "2a", 0.8957, 0.0966, 0.6691]], "relaxed_in": "r²SCAN+rVV10", "starting_structure": "a measured one from the Crystallography Open Database"}, "values": {"sites": {"Na1": {"Vzz_1e21_V_per_m2": 0.65, "asymmetry": 0.19, "Vzz_axis": "at 85° to its shortest bond (to O)", "isotope": "23Na", "quadrupole_coupling_size_MHz": 1.62, "highest_NQR_line_MHz": 0.817}, "Na2": {"Vzz_1e21_V_per_m2": -0.51, "asymmetry": 0.91, "Vzz_axis": "towards a neighbouring O", "isotope": "23Na", "quadrupole_coupling_size_MHz": 1.29, "highest_NQR_line_MHz": 0.727}, "C1": {"Vzz_1e21_V_per_m2": 3.83, "asymmetry": 0.34}, "C2": {"Vzz_1e21_V_per_m2": 1.22, "asymmetry": 0.8}, "C3": {"Vzz_1e21_V_per_m2": 2.87, "asymmetry": 0.97}, "C4": {"Vzz_1e21_V_per_m2": 3.48, "asymmetry": 0.14}, "C5": {"Vzz_1e21_V_per_m2": 1.84, "asymmetry": 0.46}, "C6": {"Vzz_1e21_V_per_m2": 2.14, "asymmetry": 0.25}, "C7": {"Vzz_1e21_V_per_m2": 3.24, "asymmetry": 0.16}, "C8": {"Vzz_1e21_V_per_m2": 3.42, "asymmetry": 0.1}, "C9": {"Vzz_1e21_V_per_m2": 2.33, "asymmetry": 0.17}, "C10": {"Vzz_1e21_V_per_m2": 1.93, "asymmetry": 0.47}, "C11": {"Vzz_1e21_V_per_m2": 3.48, "asymmetry": 0.15}, "C12": {"Vzz_1e21_V_per_m2": -2.81, "asymmetry": 0.98}, "C13": {"Vzz_1e21_V_per_m2": 1.31, "asymmetry": 0.76}, "C14": {"Vzz_1e21_V_per_m2": 3.81, "asymmetry": 0.33}, "O1": {"Vzz_1e21_V_per_m2": -13.0, "asymmetry": 0.87, "isotope": "17O", "quadrupole_coupling_size_MHz": 8.08, "highest_NQR_line_MHz": 2.18}, "O2": {"Vzz_1e21_V_per_m2": -13.3, "asymmetry": 0.57, "isotope": "17O", "quadrupole_coupling_size_MHz": 8.23, "highest_NQR_line_MHz": 2.34}, "O3": {"Vzz_1e21_V_per_m2": -12.6, "asymmetry": 0.62, "isotope": "17O", "quadrupole_coupling_size_MHz": 7.8, "highest_NQR_line_MHz": 2.2}, "O4": {"Vzz_1e21_V_per_m2": -13.1, "asymmetry": 0.61, "isotope": "17O", "quadrupole_coupling_size_MHz": 8.09, "highest_NQR_line_MHz": 2.29}, "O5": {"Vzz_1e21_V_per_m2": -13.6, "asymmetry": 0.53, "isotope": "17O", "quadrupole_coupling_size_MHz": 8.42, "highest_NQR_line_MHz": 2.4}, "N1": {"Vzz_1e21_V_per_m2": -7.65, "asymmetry": 0.33, "isotope": "14N", "quadrupole_coupling_size_MHz": 3.78, "highest_NQR_line_MHz": 3.15}, "N2": {"Vzz_1e21_V_per_m2": -7.94, "asymmetry": 0.33, "isotope": "14N", "quadrupole_coupling_size_MHz": 3.93, "highest_NQR_line_MHz": 3.27}, "H1": {"Vzz_1e21_V_per_m2": 3.43, "asymmetry": 0.1, "isotope": "2H", "quadrupole_coupling_size_MHz": 0.237, "highest_NQR_line_MHz": 0.184}, "H2": {"Vzz_1e21_V_per_m2": 3.11, "asymmetry": 0.12, "isotope": "2H", "quadrupole_coupling_size_MHz": 0.215, "highest_NQR_line_MHz": 0.168}, "H3": {"Vzz_1e21_V_per_m2": 3.48, "asymmetry": 0.11, "isotope": "2H", "quadrupole_coupling_size_MHz": 0.24, "highest_NQR_line_MHz": 0.187}, "H4": {"Vzz_1e21_V_per_m2": 3.64, "asymmetry": 0.15, "isotope": "2H", "quadrupole_coupling_size_MHz": 0.252, "highest_NQR_line_MHz": 0.198}, "H5": {"Vzz_1e21_V_per_m2": 2.85, "asymmetry": 0.03, "isotope": "2H", "quadrupole_coupling_size_MHz": 0.197, "highest_NQR_line_MHz": 0.149}, "H6": {"Vzz_1e21_V_per_m2": 2.85, "asymmetry": 0.1, "isotope": "2H", "quadrupole_coupling_size_MHz": 0.197, "highest_NQR_line_MHz": 0.153}, "H7": {"Vzz_1e21_V_per_m2": 2.94, "asymmetry": 0.07, "isotope": "2H", "quadrupole_coupling_size_MHz": 0.203, "highest_NQR_line_MHz": 0.156}, "H8": {"Vzz_1e21_V_per_m2": 2.88, "asymmetry": 0.06, "isotope": "2H", "quadrupole_coupling_size_MHz": 0.199, "highest_NQR_line_MHz": 0.152}, "H9": {"Vzz_1e21_V_per_m2": 2.86, "asymmetry": 0.05, "isotope": "2H", "quadrupole_coupling_size_MHz": 0.198, "highest_NQR_line_MHz": 0.151}, "H10": {"Vzz_1e21_V_per_m2": 2.93, "asymmetry": 0.07, "isotope": "2H", "quadrupole_coupling_size_MHz": 0.202, "highest_NQR_line_MHz": 0.155}, "H11": {"Vzz_1e21_V_per_m2": 2.85, "asymmetry": 0.1, "isotope": "2H", "quadrupole_coupling_size_MHz": 0.197, "highest_NQR_line_MHz": 0.152}, "H12": {"Vzz_1e21_V_per_m2": 2.87, "asymmetry": 0.04, "isotope": "2H", "quadrupole_coupling_size_MHz": 0.198, "highest_NQR_line_MHz": 0.151}, "H13": {"Vzz_1e21_V_per_m2": 3.61, "asymmetry": 0.16, "isotope": "2H", "quadrupole_coupling_size_MHz": 0.249, "highest_NQR_line_MHz": 0.197}, "H14": {"Vzz_1e21_V_per_m2": 3.55, "asymmetry": 0.13, "isotope": "2H", "quadrupole_coupling_size_MHz": 0.245, "highest_NQR_line_MHz": 0.192}}}, "ground_state": {"method": "r²SCAN+rVV10", "program": "dft", "energy_above_hull_meV_per_atom": 117, "magnetic_order": "none"}, "notes_on_the_results": {"notes": ["Where the asymmetry is near 1, Vzz's sign and axis say little.", "The remaining notes are on the crystal's structure and ground state.", "Its volume ends 5% smaller than in the measured structure from which it began. The calculation leaves out thermal and zero-point expansion."]}, "run_times": {"this_property": ["r²SCAN+rVV10 single point with electric field gradients (74 atoms, 60 k-points): 37 s on 16 vCPUs (AMD EPYC)."]}}